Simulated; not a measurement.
{"formula": "GeO2", "space_group": "C2/m", "property": "relaxed structure and formation energy", "method": {"name": "r²SCAN", "program": "dft", "known_error": "On oxides and halides in our tests, it missed measured formation enthalpies by 0.07 eV per atom and volumes by 1% on average. Its competing phases and elements may have used any of our builds. Put on one zero, their energies agreed within 0.13 meV per atom in nine of ten, but about one magnetic run in fifty ended in another state."}, "notes": ["A learned potential took the relaxation's first steps, and DFT finished it. No distortion of lower symmetry was looked for, except any that an order of spins or orbitals brings, so the crystal may be unstable against one.", "The hull is built from a list of measured and predicted phases of these elements, in the same method. Most of those were relaxed by a learned potential and then loosely by DFT, which in a few left the potential's cell as it was.", "A label such as Ge1 counts that element's sites, in the structure's order.", "The formation energy is relative to diamond Ge and O₂ molecules.", "The gap in r²SCAN is typically 20 to 30% too narrow, by our tests."], "structure": {"cell": {"a": 13.656, "b": 2.869, "c": 4.493, "beta": 92.53}, "sites": [["Ge", "2a", 0, 0, 0], ["Ge", "4i", 0.3416, 0, 0.4743], ["O", "4i", 0.0974, 0, 0.3151], ["O", "4i", 0.2265, 0, 0.7136], ["O", "4i", 0.4368, 0, 0.1829]], "relaxed_in": "r²SCAN", "before_relaxation": {"source": "a calculated one from the Open Quantum Materials Database", "space_group": "C2/m", "cell": {"a": 13.84, "b": 2.893, "c": 4.406, "beta": 91.23}, "sites": [["Ge", "2a", 0, 0, 0], ["Ge", "4i", 0.3408, 0, 0.4861], ["O", "4i", 0.1026, 0, 0.2949], ["O", "4i", 0.223, 0, 0.7196], ["O", "4i", 0.4412, 0, 0.2024]]}}, "values": {"formation_energy_eV_per_atom": -1.772, "energy_above_hull_meV_per_atom": 46, "cohesive_energy_eV_per_atom": 4.96, "band_gap_eV": 3.09, "gap_is_direct": false, "least_direct_gap_eV": 3.17, "density_g_per_cm3": 5.93, "volume_Å3_per_atom": 9.77, "magnetic_order": "none", "dimensions_of_bonding": 3, "is_polar": false, "nearest_neighbours_Å": {"Ge–O": 1.88}, "neighbours": {"Ge1": "6 O (4 at 1.88 and 2 at 1.90 Å) [GeO₆ octahedron, angles 81 to 99°]", "Ge2": "6 O (5 at 1.89 and 1 at 1.94 Å) [GeO₆ octahedron, angles 81 to 99°]", "O1": "3 Ge (2 at 1.89 and 1 at 1.90 Å)", "O2": "3 Ge (2 at 1.89 and 1 at 1.94 Å)", "O3": "3 Ge (2 at 1.88 and 1 at 1.89 Å)"}, "shortest_distances_of_other_pairs_Å": {"Ge–Ge": 2.87}, "lowest_mixture_of_other_formulas": [{"formula": "Ge7O16", "space_group": "P-43m", "share_of_atoms": 0.697, "formation_energy_eV_per_atom": -1.255, "structure_is_from": "the Materials Project"}, {"formula": "Ge2O3", "space_group": "R-3", "share_of_atoms": 0.303, "formation_energy_eV_per_atom": -1.557, "structure_is_from": "OQMD"}], "energy_above_that_mixture_meV_per_atom": -426}, "measured": ["Measured on GeO2 (rutile, P42/mnm): band gap 4.6 eV.", "Measured on GeO2 (rutile, P42/mnm): band gap 4.68 eV (10 K, optical absorption).", "Measured on GeO2 (rutile, P42/mnm): band gap 4.68 eV.", "Measured on GeO2 (rutile, P42/mnm): band gap 4.6 eV (single crystal, spectroscopic ellipsometry).", "Measured on GeO2 (rutile, P42/mnm): cohesive energy 340.9 kcal/mol.", "Measured on GeO2 (phase not stated): cohesive energy 5.01 eV per atom (heats of formation).", "Measured on GeO2 (amorphous, glass): density 3.65 g/cm³.", "Measured on GeO2 (tetragonal, P42/mnm): density 6.239 g/cm³ (298 K).", "Measured on GeO2 (α, tetragonal, P42/mnm): density 6.239 g/cm³ (293 K).", "Measured on GeO2 (hexagonal, P3121): formation enthalpy -551 kJ/mol (298 K).", "Measured on GeO2 (phase not stated): formation enthalpy -580 kJ/mol, or -2.004 eV/atom (298 K).", "Measured on GeO2 (P42/mnm): volume 9.22 Å³/atom (diffraction).", "Measured on GeO2 (P42/mnm): volume 9.26 Å³/atom (diffraction).", "Measured on GeO2 (P42/mnm): volume 9.20 Å³/atom (diffraction)."], "notes_on_the_results": {"notes": ["Through its 6 O, Ge1 shares edges with 2 Ge, and corners with 8 Ge (Ge–O–Ge 130 to 131°). Through its 6 O, Ge2 shares edges with 4 Ge, and corners with 4 Ge (Ge–O–Ge 130 to 131°).", "The crystal lies 46 meV per atom above another structure of this formula, one from the Materials Project in space group P4_2/mnm. That structure has a formation energy of −1.818 eV per atom and 9.3 Å³ per atom, and is listed with 6 atoms in its primitive cell. On its own mesh of k-points, that structure's gap is 2.5 eV in r²SCAN.", "No moments survive from a start with parallel spins.", "The band gap is indirect, from the zone-boundary point k = (1, 0, 0) to Γ. The least direct gap lies at Γ. Here k is in the reciprocal axes of the conventional cell."]}, "run_times": {"relaxation_and_ground_state": ["The learned potential PET-MAD, first guess at the structure, which DFT may not use (9 atoms): 14 s on 4 vCPUs (Intel Xeon).", "r²SCAN single point, 2 runs (9 atoms): 11 s (135 k-points, spin-polarised) and 11 s (450 k-points) on 4 vCPUs (AMD EPYC).", "r²SCAN relaxation (9 atoms, 135 k-points, 5 steps): 11 s on 4 vCPUs (AMD EPYC).", "r²SCAN single point with band energies, 2 runs (9 atoms, 135 k-points): 6 s (bands at 10 k-points) and 9 s (bands at 183 k-points) on 4 vCPUs (AMD EPYC).", "Together these used 4.1 vCPU-minutes."]}}